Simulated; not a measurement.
{"formula": "YInO3", "space_group": "P6_3cm", "property": "relaxed structure and ground state", "method": {"name": "LDA", "program": "dft", "in_general": "The crystal is relaxed with density functional theory in a plane-wave PAW code, using LDA, the local density approximation, with spin. DFT starts from a learned potential's guess (PET-MAD or PET-OMat) where that lies near the starting structure, and from the starting structure too where the guess goes far. A few collinear magnetic orders are tried wherever a moment survives, and the relaxation keeps the starting symmetry unless such an order lowers it. All this is at 0 K, for perfectly ordered crystals, without zero-point energy, spin–orbit coupling, a Hubbard U or long-range dispersion forces.", "caveats": ["Its PAW files were made for PBE, and in tests two programs' LDA formation energies typically differed by 0.01 eV per atom, and by 0.02 in oxides."]}, "structure": {"cell": {"a": 6.21, "c": 12.113}, "sites": [["Y", "2a", 0, 0, 0], ["Y", "4b", "1/3", "2/3", 0.0365], ["In", "6c", 0.3335, 0, 0.2706], ["O", "2a", 0, 0, 0.3039], ["O", "4b", "1/3", "2/3", 0.2402], ["O", "6c", 0.3053, 0, 0.0987], ["O", "6c", 0.3628, 0, 0.4406]], "relaxed_in": "LDA", "starting_structure": "a measured one from the Crystallography Open Database", "before_relaxation": {"space_group": "P6_3cm", "cell": {"a": 6.26, "c": 12.249}, "sites": [["Y", "2a", 0, 0, 0], ["Y", "4b", "1/3", "2/3", 0.0312], ["In", "6c", 0.334, 0, 0.2664], ["O", "2a", 0, 0, 0.2803], ["O", "4b", "1/3", "2/3", 0.2344], ["O", "6c", 0.309, 0, 0.0966], ["O", "6c", 0.3679, 0, 0.4361]]}}, "values": {"volume_Å3_per_atom": 13.49, "density_g_per_cm3": 6.2, "formation_energy_eV_per_atom": -2.902, "band_gap_eV": 2.21, "least_direct_gap_eV": 2.4, "magnetic_order": "none"}, "measured": ["Measured at an unlisted temperature: a = 6.260 Å and c = 12.249 Å (Pistorius and Kruger, Journal of Inorganic and Nuclear Chemistry 38, 1471, 1976; COD 4031663). The relaxed volume is 2.7% smaller. In the measured cell, the relaxed fractional coordinates put every atom within 0.23 Å of its measured place."], "notes_on_the_results": {"notes": ["Relaxed YInO₃: space group P6_3cm, 30 atoms in the primitive cell, 13.49 Å³ per atom, 6.20 g/cm³", "Neighbours: Y1 and Y2 have 7 O at 2.24 to 2.47 Å. In has 5 O at 2.07 to 2.11 Å [InO₅ trigonal bipyramid]. O1 and O2 have 3 In at 2.10 to 2.11 Å and 1 Y at 2.38 to 2.47 Å. O3 and O4 have 1 In at 2.07 to 2.09 Å and 3 Y at 2.24 to 2.37 Å. The shortest Y–In distance is 3.47 Å, In–In 3.58 Å and Y–Y 3.59 Å.", "DFT ends in this structure both from the starting structure and from a learned potential's guess.", "Formation energy: −2.902 eV per atom, from hcp Y (space group P6_3/mmc), tetragonal In (space group I4/mmm) and O₂ molecules.", "Magnetism: no moments survive from a start with parallel spins.", "Band gap (LDA): 2.21 eV, indirect, from a point near k = (0.38, 0, 0) to Γ. The least direct gap is 2.40 eV, at Γ. Here k is in the reciprocal axes of the conventional cell."]}, "run_times": {"this_calculation": ["LDA single point, 3 runs (30 atoms): from 23 s (108 k-points) to 31 s (32 k-points, spin-polarised) on 4 vCPUs, summing to 85 s.", "LDA relaxation, 2 runs (30 atoms, 32 k-points, 5 steps): 30 s each on 4 vCPUs (Intel Xeon).", "LDA single point with band energies (30 atoms, 32 k-points, bands at 40 k-points): 10 s on 16 vCPUs (AMD EPYC).", "LDA single point with band energies (30 atoms, 32 k-points, bands at 13 k-points): 14 s on 4 vCPUs (AMD EPYC).", "Together these used 13 vCPU-minutes."]}}